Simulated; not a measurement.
{"formula": "Ti3Pt4Al", "space_group": "Pmma", "property": "magnetic ground state among collinear orders", "method": {"name": "r²SCAN", "program": "dft", "known_error": "On metals with no moment on V to Ni or in an f shell in our tests, it told rightly whether a magnet has a net moment or is an antiferromagnet in 4 of 7, gave moments to 7 of 18 that have no magnetic order, and made weak magnets' moments several times too large. Its competing phases and elements may have used any of our builds. Put on one zero, their energies agreed within 0.13 meV per atom in nine of ten, but about one magnetic run in fifty ended in another state."}, "notes": ["The moments are spins alone, and a site's is that within a sphere whose radius is about 0.4 of its atom's shortest bond.", "A label such as Ti1 counts that element's sites, in the structure's order.", "The values with spin–orbit coupling rest on a further run, with no atom moved and the spins started along c. All the others leave it out.", "r²SCAN can give a metal moments that are too large, or that the real one lacks, and can choose the wrong order."], "caution": "Some of these results are doubtful; see the notes after them.", "structure": {"cell": {"a": 9.112, "b": 5.589, "c": 4.78}, "sites": [["Ti", "2a", 0, 0, 0], ["Ti", "2e", 0.25, 0, 0.3859], ["Ti", "2f", 0.25, 0.5, 0.3854], ["Pt", "4h", 0, 0.2513, 0.5], ["Pt", "4k", 0.25, 0.2516, 0.8794], ["Al", "2b", 0, 0.5, 0]], "relaxed_in": "r²SCAN", "starting_structure": "a calculated one from the Alexandria database"}, "values": {"magnetic_order": "antiferromagnetic", "kind_of_order_is_decided_in_this_method": true, "net_moment_μB_per_formula_unit": 0.0, "site_moments_μB": {"Ti1": [0.51, -0.51], "Ti2": [0.66, -0.66]}, "with_spin_orbit": {"sizes_of_spin_moments_μB": {"Ti": {"from": 0.0, "to": 0.65}}}, "without_it_on_the_same_k_points": {"sizes_of_spin_moments_μB": {"Ti": {"from": 0.0, "to": 0.66}}}, "list_of_orders": [{"order": "the ground state's order (spins opposed in none of the Ti1–Ti2 pairs at 2.93 Å, all at 3.71 Å and all of the Ti1–Ti1 pairs at 5.60 Å)", "energy_meV_per_magnetic_atom": -9.6}, {"order": "spins opposed in none of the Ti1–Ti2 pairs at 2.93 Å, none at 3.71 Å and all of the Ti1–Ti1 pairs at 5.60 Å", "energy_meV_per_magnetic_atom": -5.1}, {"order": "spins opposed in none of the Ti2–Ti3 pairs at 2.80 Å, none of the Ti1–Ti2 pairs at 2.93 Å, all at 3.71 Å, all of the Ti1–Ti3 pairs at 4.65 Å and none of the Ti1–Ti1 pairs at 5.60 Å (0.3 to 0.6 μB on Ti)", "energy_meV_per_magnetic_atom": -3.6}, {"order": "parallel spins (0.3 to 0.6 μB on Ti)", "energy_meV_per_magnetic_atom": 0}]}, "ground_state": {"method": "r²SCAN", "program": "dft", "energy_above_hull_meV_per_atom": 46}, "notes_on_the_results": {"notes": ["By their coarse meshes of k-points, the list's energies can be several meV off.", "Spins are parallel out to 2.93 Å, and opposed in all of the Ti1–Ti2 pairs at 3.72 Å and in none of the Ti1–Ti1 pairs at 4.56 Å.", "This is the lowest state found from 35 collinear starts. The list's distances and energies, per magnetic atom, are from rougher runs with fewer k-points, on the structure relaxed from parallel spins. With the two compared states relaxed and with the full k-points, this state lies 11.8 meV per magnetic atom below parallel spins. The list leaves out further states, from +12.0 up. The atoms that count as magnetic here are 2/3 of the Ti."]}}